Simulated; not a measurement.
{"formula": "Ba3UHf2O9", "space_group": "P-3m1", "property": "effective masses", "method": {"name": "r²SCAN+U without spin–orbit coupling or phonons, as the bare bands' conductivity masses, averaged over each edge's carriers at 300 K", "program": "The DFT code and BoltzTraP2 26.3.1"}, "notes": ["A carrier's mass is the harmonic mean over directions.", "The distance to the next band is the least at one k-point, among the states within 0.1 eV of the edge.", "A density-of-states mass is that of one band with both spins which would hold as many carriers.", "The moments are held in their order, which a real crystal may have lost at 300 K. Another order, even of nearly the same energy, can halve or double a heavy mass.", "Values are capped at 50 mₑ. A heavier mass is only rough, and the interpolation's noise can make it far too light.", "These masses can depend strongly on the U, and with the same U two codes differed by a quarter in one of our tests. Real carriers in such a crystal may hop as small polarons, which are left out.", "In reality an actinide's 5f bands are much changed by spin–orbit coupling and by correlation, which are left out, so the figures for any edge that is made of them are only a rough guide.", "The remaining notes are on the crystal's structure and ground state.", "The ground state's moments on uranium are the spins alone, without the orbital moments that spin–orbit coupling brings. The real moments on uranium, and their order, may be quite different, or they may vanish.", "In our tests on UO₂, CeO₂ and CeF₃, the gap in r²SCAN+U was about 1 to 3 eV too narrow (against the measured gaps in Chen and Kaltsoyannis, J. Phys. Chem. C 126, 11426, 2022; Lukens et al., Chemical Science, 2023; and Itoh et al., Journal of Luminescence, 2009).", "With spin–orbit coupling a gap in r²SCAN+U is usually too narrow, so it needn't be nearer the real one than the gap without.", "r²SCAN+U can choose the wrong magnetic order, or give one to a crystal that really has none."], "caution": "Some of these results are doubtful; see the notes after them.", "structure": {"cell": {"a": 6.023, "c": 7.446}, "sites": [["Ba", "1a", 0, 0, 0], ["Ba", "2d", "1/3", "2/3", 0.325], ["U", "1b", 0, 0, 0.5], ["Hf", "2d", "1/3", "2/3", 0.8409], ["O", "3e", 0.5, 0, 0], ["O", "6i", 0.172, 0.828, 0.6786]], "relaxed_in": "r²SCAN+U (U = 1 eV on uranium)", "starting_structure": "a calculated one from the Alexandria database"}, "values": {"electron_mass_mₑ": 0.89, "electron_masses_by_direction_mₑ": {"in the ab plane": 0.74, "along c": 1.4}, "electron_density_of_states_mass_mₑ": 0.91, "effective_density_of_conduction_states_at_300_K_per_cm3": 2.2e+19, "conduction_bottom_at": "Γ", "distance_to_the_next_conduction_band_of_its_spin_eV": 0.0, "distance_to_the_conduction_bottom_of_the_other_spin_eV": 0.14, "hole_mass_mₑ": 5.1, "hole_masses_by_direction_mₑ": {"in the ab plane": 3.4, "along c": "over 50"}, "hole_density_of_states_mass_mₑ": 3.4, "effective_density_of_valence_states_at_300_K_per_cm3": 1.6e+20, "valence_top_at": "Γ", "distance_to_the_next_valence_band_of_its_spin_eV": 0.39, "distance_to_the_valence_top_of_the_other_spin_eV": 3.0}, "ground_state": {"method": "r²SCAN+U", "program": "dft", "energy_above_hull_meV_per_atom": 20, "magnetic_order": "ferromagnetic", "kind_of_order_is_decided_in_this_method": false}, "notes_on_the_results": {"notes": ["Two bands of one spin meet at the conduction bottom, to within 5 meV.", "Holes, whose edge lies at Γ: 3.42 mₑ in the ab plane and 200 along c, with a harmonic mean of 5.09. Their density-of-states mass, that of one band with both spins which would hold as many carriers as all their valleys do, is 3.44 mₑ. At the edge's own wavevector, the next band of its spin lies 0.46 eV lower. Among the states within 0.1 eV of the edge, that vertical distance falls to about 0.39 eV. The other spin's edge lies about 3.00 eV lower.", "The remaining notes are on the crystal's structure and ground state.", "The magnetic order is undecided, since the lowest states are too close to rank with confidence.", "The gap depends on the order: in r²SCAN+U and on the same k-points, another state, with opposed spins and no net moment, has a gap that is 0.07 eV wider."], "on_the_method": {"known_error": "We have no test on magnets or on bands as narrow as its holes', whose masses depend strongly on the functional and the U, and whose real carriers often hop as small polarons."}}, "run_times": {"this_property": ["r²SCAN+U single point with band energies, 6 runs (15 atoms, 144 k-points, spin-polarised): from 26 s (bands at 38 k-points) to 75 s (bands at 320 k-points) on 16 vCPUs (Intel Xeon), summing to 5.1 min.", "BoltzTraP2, band interpolation and Boltzmann transport (15 atoms, 10 bands, 317 irreducible k-points): 13 s on 4 vCPUs (Intel Xeon).", "Together these used 82 vCPU-minutes."]}}